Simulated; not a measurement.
{"formula": "AlVO4", "space_group": "I-4", "property": "effective masses", "method": {"name": "r²SCAN without spin–orbit coupling or phonons, as the bare bands' conductivity masses, averaged over each edge's carriers at 300 K", "program": "The DFT code and BoltzTraP2 26.3.1"}, "notes": ["A carrier's mass is the harmonic mean over directions.", "The distance to the next band is the least at one k-point, among the states within 0.1 eV of the edge.", "Coordinates of k are in the reciprocal axes of the conventional cell.", "The remaining notes are on the crystal's structure and ground state.", "In our tests on thirteen oxides of pentavalent V, the gap in r²SCAN was from 13% narrower than the measured one to 30% wider, and more often wider."], "caution": "Some of these results are doubtful; see the notes after them.", "values": {"electron_mass_mₑ": 4.7, "electron_masses_by_direction_mₑ": {"in the ab plane": 5.2, "along c": 4.0}, "electron_density_of_states_mass_mₑ": 8.1, "effective_density_of_conduction_states_at_300_K_per_cm3": 5.8e+20, "conduction_bottom_at": "zone-boundary point k = (0, 0, 1)", "distance_to_the_next_conduction_band_eV": 0.23, "hole_mass_mₑ": 2.5, "hole_masses_by_direction_mₑ": {"in the ab plane": 2.4, "along c": 2.8}, "hole_density_of_states_mass_mₑ": 10, "effective_density_of_valence_states_at_300_K_per_cm3": 8.1e+20, "valence_top_at": "Γ", "distance_to_the_next_valence_band_eV": 0.0}, "structure": {"cell": {"a": 5.547, "c": 7.937}, "sites": [["Al", "2a", 0, 0, 0], ["V", "2c", 0, 0.5, 0.25], ["O", "8g", 0.0439, 0.2536, 0.1267]], "relaxed_in": "r²SCAN", "starting_structure": "a calculated one from the Alexandria database"}, "ground_state": {"method": "r²SCAN", "program": "dft", "energy_above_hull_meV_per_atom": 40, "magnetic_order": "none"}, "notes_on_the_results": {"notes": ["Two bands meet at the valence top, to within 5 meV.", "The remaining notes are on the crystal's structure and ground state.", "The crystal lies 40 meV per atom above another structure of this formula, one from the Materials Project in space group P-1."], "on_the_method": {"known_error": "We have no test on bands as narrow as its electrons', whose masses depend strongly on the functional, and whose real carriers often hop as small polarons, while in our tests the holes' masses of nine semiconductors were 13% off HSE06's."}}, "run_times": {"this_property": ["r²SCAN single point with band energies, 5 runs (6 atoms, 4×4×4 k-mesh): from 7 s (bands at 67 k-points) to 17 s (bands at 320 k-points) on 4 vCPUs (AMD EPYC), summing to 68 s.", "BoltzTraP2, band interpolation and Boltzmann transport (6 atoms, 5 bands, 588 irreducible k-points): 10 s on 4 vCPUs (AMD EPYC).", "Together these used 5.2 vCPU-minutes."]}}